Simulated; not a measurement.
{"formula": "BaAg4Sn", "space_group": "F-43m", "property": "relaxed structure and formation energy", "method": {"name": "r²SCAN", "program": "dft", "known_error": "On alloys and other crystals with few anions or none in our tests, it missed measured formation enthalpies by 0.05 eV per atom and volumes by 1.5% on average. Its competing phases and elements may have used any of our builds. Put on one zero, their energies agreed within 0.13 meV per atom in nine of ten, but about one magnetic run in fifty ended in another state."}, "notes": ["A learned potential took the relaxation's first steps, and DFT finished it. No distortion of lower symmetry was looked for, except any that an order of spins or orbitals brings, so the crystal may be unstable against one.", "The values with spin–orbit coupling rest on a further run, with no atom moved. All the others leave it out.", "The hull is built from a list of measured and predicted phases of these elements, in the same method. Most of those were relaxed by a learned potential and then loosely by DFT, which in a few left the potential's cell as it was.", "In our tests the cohesive energies of 22 transition metals missed by 0.4 eV per atom on average, and a compound carries its elements' errors in proportion.", "The formation energy is relative to bcc Ba, fcc Ag and grey Sn.", "Our list of phases has no other structure of this formula, so none was compared."], "caution": "Some of these results are doubtful; see the notes after them.", "structure": {"cell": {"a": 8.166}, "sites": [["Ba", "4a", 0, 0, 0], ["Ag", "16e", 0.6246, 0.6246, 0.6246], ["Sn", "4c", 0.25, 0.25, 0.25]], "relaxed_in": "r²SCAN", "before_relaxation": {"source": "a calculated one from the Alexandria database", "space_group": "F-43m", "cell": {"a": 8.257}, "sites": [["Ba", "4a", 0, 0, 0], ["Ag", "16e", 0.6246, 0.6246, 0.6246], ["Sn", "4c", 0.25, 0.25, 0.25]]}}, "values": {"formation_energy_eV_per_atom": -0.201, "energy_above_hull_meV_per_atom": 91, "cohesive_energy_eV_per_atom": 3.0, "band_gap_eV": 0.0, "states_at_fermi_level_per_eV_per_atom": 0.03, "unenhanced_sommerfeld_coefficient_mJ_per_K2_per_mol_of_atoms": 0.07, "density_g_per_cm3": 8.39, "volume_Å3_per_atom": 22.69, "magnetic_order": "none", "formation_energy_with_spin_orbit_eV_per_atom": -0.2, "band_gap_with_spin_orbit_eV": 0.0, "states_at_fermi_level_with_spin_orbit_per_eV_per_atom": 0.03, "dimensions_of_bonding": 3, "is_polar": false, "nearest_neighbours_Å": {"Ag–Ag": 2.88, "Ag–Sn": 3.38, "Ba–Ag": 3.39}, "neighbours": {"Ba": "12 Ag at 3.39 Å and 4 Sn at 3.54 Å", "Ag": "6 Ag (3 at 2.88 and 3 at 2.90 Å), 3 Sn at 3.38 Å and 3 Ba at 3.39 Å [icosahedron]", "Sn": "12 Ag at 3.38 Å and 4 Ba at 3.54 Å"}, "lowest_mixture_of_other_formulas": [{"formula": "BaAgSn", "space_group": "Imm2", "share_of_atoms": 0.5, "formation_energy_eV_per_atom": -0.583, "structure_is_from": "OQMD"}, {"formula": "Ag", "share_of_atoms": 0.5}], "energy_above_that_mixture_meV_per_atom": 91}, "notes_on_the_results": {"notes": ["The states at the Fermi level are averaged over about 0.1 eV. Its bands overlap so little that this average may be what gives it most of them, so they and the Sommerfeld coefficient are only rough.", "No moments survive from a start with parallel spins.", "Any gap is under 0.05 eV, as the valence and conduction bands touch or nearly do.", "With spin–orbit coupling any gap is at most 0.04 eV.", "Its bands, in r²SCAN, touch or overlap only slightly, and that functional can close a real gap."]}, "run_times": {"relaxation_and_ground_state": ["The learned potential PET-MAD, first guess at the structure, which DFT may not use (6 atoms): 12 s on 4 vCPUs (AMD EPYC).", "r²SCAN single point, 4 runs (6 atoms): from 6 s (7×7×7 k-mesh) to 9 s (9×9×9 k-mesh) on 4 vCPUs (AMD EPYC), summing to 30 s.", "r²SCAN relaxation (6 atoms, 5×5×5 k-mesh, 4 steps): 9 s on 4 vCPUs (AMD EPYC).", "r²SCAN single point with band energies, 6 runs (6 atoms, 6×6×6 k-mesh): from 9 s (bands at 36 k-points) to 24 s (bands at 204 k-points) on 4 vCPUs (AMD EPYC), summing to 72 s.", "r²SCAN single point with density of states (6 atoms, 5×5×5 k-mesh, 10×10×10 k-mesh for the density of states): 12 s on 4 vCPUs (AMD EPYC).", "r²SCAN+SOC single point with density of states (6 atoms, 5×5×5 k-mesh, 10×10×10 k-mesh for the density of states): 11 s on 16 vCPUs (AMD EPYC).", "r²SCAN+SOC single point with band energies (6 atoms, 5×5×5 k-mesh, bands at 10 k-points): 13 s on 4 vCPUs (AMD EPYC).", "Together these used 13 vCPU-minutes."]}}